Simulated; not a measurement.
{"formula": "TbMnSi", "space_group": "Pnma", "property": "plasma frequency and Fermi velocity", "method": {"name": "r²SCAN", "program": "Our DFT code and BoltzTraP2 26.3.1", "known_error": "In our tests on 28 metals, its plasma frequencies missed the measured ones by 13% in the median and were mostly too high, most of all in the magnets Fe and FeSn, at 1.7 and 2.6 times the measured."}, "notes": ["BoltzTraP2 interpolated the bands from 1050 irreducible k-points. The sums over the Fermi surface are at 300 K, without spin–orbit coupling. The plasma frequency is Drude's, unscreened. All electrons are taken to have one mean free path λ, which isn't calculated. Correlations that make electrons heavier are left out.", "These are the figures of the magnetic order that is given, and can change much with that order.", "The remaining notes are on the crystal's structure and ground state.", "A real form can lie above another if it is made at high pressure or temperature. DFT can also misrank two forms, as r²SCAN puts rutile above anatase, and hcp Co above bcc.", "Tb is calculated as trivalent, with its 4f electrons held in the core, so their moment and levels are left out. Its PAW file is pslibrary's, regenerated with an added f projector that was set by agreement with VASP.", "r²SCAN can give a metal moments that are too large, or that the real one lacks, and can choose the wrong order.", "r²SCAN's large moments on Mn made several metals' volumes over 5% too large in our tests."], "caution": "The crystal's structure or ground state is in some doubt; see the notes after the results.", "structure": {"cell": {"a": 7.005, "b": 4.141, "c": 7.955}, "sites": [["Tb", "4c", 0.0164, 0.25, 0.1846], ["Mn", "4c", 0.1457, 0.25, 0.5624], ["Si", "4c", 0.2805, 0.25, 0.8874]], "relaxed_in": "r²SCAN", "starting_structure": "a measured one from the Crystallography Open Database"}, "values": {"plasma_frequency_eV": 1.83, "rms_fermi_velocity_1e5_m_per_s": 1.86, "resistivity_times_mean_free_path_1e-16_ohm_m2": 29.4, "lowest_plasma_frequency_eV": 1.47, "highest_plasma_frequency_eV": 2.16, "resistivity_times_mean_free_path_along_best_axis_1e-16_ohm_m2": 21.4, "resistivity_times_mean_free_path_along_worst_axis_1e-16_ohm_m2": 41.6}, "ground_state": {"method": "r²SCAN", "program": "our DFT code", "energy_above_hull_meV_per_atom": 12, "magnetic_order_without_4f_moments": "antiferromagnetic"}, "notes_on_the_results": {"notes": ["The plasma frequency is 2.16 eV along c, 1.80 along a and 1.47 along b, with a root mean square of 1.83. On their own k-mesh, these sums have 0.72 states per eV and atom at the Fermi level.", "The resistivity times λ is 21.4 × 10⁻¹⁶ Ω m² along c, 31.9 along a and 41.6 along b, with a harmonic mean of 29.4.", "The remaining notes are on the crystal's structure and ground state.", "The crystal lies 12 meV per atom above another structure of this formula, a measured one (COD 1540847) in space group P4/nmm."]}, "run_times": {"this_property": ["Our DFT code, r²SCAN single point with band energies, 8 runs (12 atoms, 400 k-points, spin-polarised): from 30 s (bands at 164 k-points) to 80 s (bands at 525 k-points) on 16 vCPUs (AMD EPYC), summing to 7.6 min.", "BoltzTraP2, band interpolation and Boltzmann transport, 4 runs (12 atoms): from 3 s (12 bands, 69 irreducible k-points) to 10 s (14 bands, 1,050 irreducible k-points) on 4 vCPUs (Intel Xeon), summing to 21 s.", "Together these used 2.0 vCPU-hours."]}}